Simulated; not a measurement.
{"formula": "K2Cd2Si2O7", "space_group": "P-31m", "property": "electric field gradients and quadrupole couplings", "method": {"name": "r²SCAN", "program": "dft", "known_error": "In our tests on 74 crystals, 83 quadrupole couplings of various elements lay typically 10% from the measured ones, and within 25% four times in five, though small ones can be far off."}, "notes": ["The gradients are for atoms at rest. Vzz is the tensor's principal value of largest size. A coupling is the size of eQVzz/h, for the isotope's tabulated quadrupole moment Q (Stone, IAEA, INDC(NDS)-0833, 2021). A site's number counts its element's sites in the structure's order.", "The remaining notes are on the crystal's structure and ground state.", "The gap in r²SCAN is typically 20 to 30% too narrow, by our tests."], "structure": {"cell": {"a": 5.344, "c": 6.849}, "sites": [["K", "2c", "1/3", "2/3", 0], ["Cd", "2d", "1/3", "2/3", 0.5], ["Si", "2e", 0, 0, 0.2443], ["O", "1a", 0, 0, 0], ["O", "6k", 0.2959, 0, 0.3019]], "relaxed_in": "r²SCAN", "starting_structure": "a calculated one, made by putting other elements into a structure from the Materials Project or the Crystallography Open Database and relaxing it with the learned potential PET-OMat"}, "values": {"sites": {"K": {"Vzz_1e21_V_per_m2": -4.07, "asymmetry": 0.0, "Vzz_axis": "along c", "isotope": "39K", "quadrupole_coupling_size_MHz": 5.93, "highest_NQR_line_MHz": 2.97}, "Cd": {"Vzz_1e21_V_per_m2": -1.2, "asymmetry": 0.0}, "Si": {"Vzz_1e21_V_per_m2": 3.85, "asymmetry": 0.0}, "O1": {"Vzz_1e21_V_per_m2": 8.61, "asymmetry": 0.0, "isotope": "17O", "quadrupole_coupling_size_MHz": 5.33, "highest_NQR_line_MHz": 1.6}, "O2": {"Vzz_1e21_V_per_m2": 5.47, "asymmetry": 0.42, "isotope": "17O", "quadrupole_coupling_size_MHz": 3.38, "highest_NQR_line_MHz": 0.983}}}, "ground_state": {"method": "r²SCAN", "program": "dft", "energy_above_hull_meV_per_atom": 0, "magnetic_order": "none"}, "run_times": {"this_property": ["r²SCAN single point with electric field gradients (13 atoms, 294 k-points): 11 s on 4 vCPUs (Intel Xeon)."]}}